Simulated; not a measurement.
{"formula": "TlCeP2S6", "space_group": "P2_1/c", "property": "effective masses", "method": {"name": "r²SCAN without spin–orbit coupling or phonons, as the bare bands' conductivity masses, averaged over each edge's carriers at 300 K", "program": "The DFT code and BoltzTraP2 26.3.1"}, "notes": ["A carrier's mass is the harmonic mean over directions.", "The distance to the next band is the least at one k-point, among the states within 0.1 eV of the edge.", "A density-of-states mass is that of one band with both spins which would hold as many carriers.", "Spin–orbit coupling on its heavy atoms can change the masses markedly.", "The moments are held in their order, which a real crystal may have lost at 300 K. Another order, even of nearly the same energy, can halve or double a heavy mass.", "Values are capped at 50 mₑ. A heavier mass is only rough, and the interpolation's noise can make it far too light.", "Coordinates of k are in the reciprocal axes of the conventional cell.", "The remaining notes are on the crystal's structure and ground state.", "r²SCAN leaves the 4f electron of trivalent Ce at the Fermi level, which can make an insulator a metal. A partly filled 4f shell has several states in r²SCAN, and a calculation can end in one that is up to 0.1 eV per atom above the lowest.", "r²SCAN can choose the wrong magnetic order, or give one to a crystal that really has none."], "caution": "Some of these results are doubtful; see the notes after them.", "structure": {"cell": {"a": 12.151, "b": 7.536, "c": 11.407, "beta": 109.36}, "sites": [["Tl", "4e", 0.1272, 0.0952, 0.373], ["Ce", "4e", 0.352, 0.6071, 0.5975], ["P", "4e", 0.2128, 0.621, 0.2703], ["P", "4e", 0.3302, 0.0988, 0.7563], ["S", "4e", 0.1193, 0.5252, 0.3711], ["S", "4e", 0.1337, 0.7064, 0.0953], ["S", "4e", 0.2279, 0.215, 0.1449], ["S", "4e", 0.3268, 0.6905, 0.865], ["S", "4e", 0.4104, 0.1846, 0.9329], ["S", "4e", 0.4467, 0.5202, 0.1872]], "relaxed_in": "r²SCAN", "starting_structure": "a calculated one from the Materials Project"}, "values": {"electron_mass_mₑ": "over 50", "electron_masses_by_direction_mₑ": {"along c": "over 50", "along b": "over 50", "normal to the bc plane": "over 50"}, "electron_density_of_states_mass_mₑ": 16, "effective_density_of_conduction_states_at_300_K_per_cm3": 1.6e+21, "conduction_bottom_at": "Γ", "distance_to_the_next_conduction_band_of_its_spin_eV": 0.0, "distance_to_the_conduction_bottom_of_the_other_spin_eV": 0.81, "hole_mass_mₑ": "over 50", "hole_masses_by_direction_mₑ": {"along b": "over 50", "at 6° from c": "over 50", "at 6° from the normal to the bc plane": "over 50"}, "hole_density_of_states_mass_mₑ": 19, "effective_density_of_valence_states_at_300_K_per_cm3": 2.2e+21, "valence_top_at": "zone-boundary point k = (0.5, 0, 0)", "distance_to_the_next_valence_band_of_its_spin_eV": 0.0, "distance_to_the_valence_top_of_the_other_spin_eV": 0.84}, "ground_state": {"method": "r²SCAN", "program": "dft", "energy_above_hull_meV_per_atom": 0, "magnetic_order": "ferromagnetic", "kind_of_order_is_decided_in_this_method": false}, "notes_on_the_results": {"notes": ["The conduction band comes within 0.02 eV of its bottom at the zone-boundary point k = (0.5, 0, 0) too.", "Electrons, whose edge lies at Γ: 81 mₑ along c, 130 along b and 2700 normal to the bc plane, with a harmonic mean of 150. Their band comes within 0.02 eV of that edge at the zone-boundary point k = (0.5, 0, 0), where the gap counts as direct. Their density-of-states mass, that of one band with both spins which would hold as many carriers as all their valleys do, is 16.2 mₑ. At the edge's own wavevector, the next band of its spin lies 0.05 eV higher. Among the states within 0.1 eV of the edge, that vertical distance falls to zero. The other spin's edge lies about 0.81 eV higher.", "Holes, whose edge lies at the zone-boundary point k = (0.5, 0, 0): 500 mₑ along b, 1000 at 6° from c and 2700 at 6° from the normal to the bc plane, with a harmonic mean of 890. Their density-of-states mass, that of one band with both spins which would hold as many carriers as all their valleys do, is 19.5 mₑ. At the edge's own wavevector, the next band of its spin lies 0.01 eV lower. Among the states within 0.1 eV of the edge, that vertical distance falls to zero. The other spin's edge lies about 0.84 eV lower.", "HSE06 puts the valence top near k = (0, 0.33, 0), so the holes' masses may differ from these.", "The gap of these bands, 0.98 eV, is well under HSE06's, 3.51, so their edges may be other states than the real ones, or have other shapes.", "The conduction band may be cerium's 4f, which r²SCAN misplaces.", "The remaining notes are on the crystal's structure and ground state.", "The magnetic order is undecided, since the lowest states are too close to rank with confidence.", "Beside the open 4f shell of trivalent Ce, the gap in r²SCAN usually opens at the 4f levels, and one of this size was typically a third of HSE06's in our tests."], "on_the_method": {"known_error": "We have no test on magnets or on bands as narrow as its electrons' and holes', whose masses depend strongly on the functional, and whose real carriers often hop as small polarons."}}, "run_times": {"this_property": ["r²SCAN single point with band energies, 5 runs (40 atoms, 50 k-points, spin-polarised): from 4.7 min (bands at 28 k-points) to 15 min (bands at 320 k-points) on 16 vCPUs (AMD EPYC), summing to 43 min.", "BoltzTraP2, band interpolation and Boltzmann transport (40 atoms, 16 bands, 20 irreducible k-points): 3 s on 4 vCPUs (Intel Xeon).", "Together these used 11 vCPU-hours."]}}